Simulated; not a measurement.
{"material": "amorphous Y₇₃Hf₂₁Al₆ oxynitride with 40% N", "family": "amorphous high-κ oxides", "design": {"base": "Y", "second": "Al", "second_percent": 6, "third": "Hf", "third_percent": 21, "fourth": null, "fourth_percent": 0, "nitrogen": 40}, "nominal_atomic_percent": {"Al": 2.57, "Hf": 8.98, "N": 22.89, "O": 34.33, "Y": 31.23}, "method": "The learned potential PET-MAD-S 1.6 cooled 6 melts of about 100 atoms (starting temperature 4300 to 4500 K) at 95 to 99 K/ps, with its pressure corrected to DFT's, to 45% of their starting temperature, and then to 300 K in a few ps. r²SCAN+rVV10 then relaxed each glass's atoms and volume at 0 K. Springs kept the hot anions from pairing. So fast a quench leaves more disorder than a real glass has, and the composition may really crystallise or unmix. VASP then calculated the cells in r²SCAN+rVV10 at one k-point, without spin. A cell counts as relaxed if no force is over 0.15 eV/Å. A learned potential proposes how the ions follow a strain or a field, and directions in which it slides are pinned. That can leave one cell's modulus a fifth too high. The moduli are Voigt's averages, an upper bound. Neighbours are counted within 1.32 times the cation's usual distance to its three nearest anions, and their means are over the cations. The mean bond length averages each kind of bond's median. The formation energy is from the elements' crystals and molecules, whose runs had their own cutoff and k-meshes, with no correction. The electrons' responses are plain r²SCAN's. The spectrum is of independent electrons on a finer mesh, with the empty bands raised by HSE06's shift. Tauc's line is fitted where α is 30,000 to 200,000 per cm, and no gap is given where it ends well below the cells' lowest transitions. The index is at 633 nm, from ε∞ in a finite field, with that spectrum's dispersion.", "check_against_measurements": {"summary": "Against measurements on dense films and bulk glasses of oxides and oxynitrides, this method's mean error, and its root-mean-square error in a change, were: density 1% low and 5% (45 cases); Young's modulus 18% low and 21% (29 cases); index 1% high and 3% (34 cases); dielectric constant κ 3% low and 37% (76 cases); Tauc gap 13% low and 23% (31 cases, and 1 with no value). Over amorphous materials of all sorts, they were 1% high and 2% for 50 bond lengths, and 1% high and 13% for 53 coordination numbers. No formation energy or thermal conductivity was compared.", "properties": {"density": {"bar": "met", "least_change_taken_as_resolved": "12%"}, "Young's modulus": {"bar": "missed, with an error in a change of 21% (23% among films), against a bar of 11% and 64% for predicting no change", "least_change_taken_as_resolved": "26%"}, "refractive index": {"bar": "missed, with an error in a change of 4.1% among films, against a bar of 3.5% and 19% for predicting no change", "least_change_taken_as_resolved": "7%"}, "dielectric constant κ": {"bar": "missed, with an error in a change of 37% (45% among films), against a bar of 15% and 90% for predicting no change", "least_change_taken_as_resolved": "57%"}, "Tauc gap": {"bar": "missed, with an error in a change of 23%, against a bar of 9% and 39% for predicting no change", "least_change_taken_as_resolved": "26%"}, "mean bond length": {"bar": "missed, with an error in a change of 2.7% among films, against a bar of 2% and 22% for predicting no change", "least_change_taken_as_resolved": "4%"}, "mean coordination number": {"bar": "missed, with an error in a change of 13% (15% among films), against a bar of 10% and 69% for predicting no change", "least_change_taken_as_resolved": "17%"}}}, "density_g_per_cm3": {"mean": 5.991, "standard_error": 0.007, "cells": 6}, "youngs_modulus_gpa": {"mean": 113.729, "standard_error": 3.509, "cells": 6}, "refractive_index": {"mean": 2.279, "standard_error": 0.006, "cells": 4}, "static_dielectric_constant": {"mean": 21.739, "standard_error": 0.211, "cells": 4}, "tauc_gap_ev": {"mean": 3.288, "standard_error": 0.099, "cells": 4}, "mean_coordination": {"mean": 5.531, "standard_error": 0.03, "cells": 6}, "mean_bond_length_angstrom": {"mean": 2.253, "standard_error": 0.003, "cells": 6}, "formation_energy_ev_per_atom": {"mean": -2.878, "standard_error": 0.013, "cells": 6}, "reuss_lower_bound_on_youngs_modulus_gpa": 100.797, "neighbours": {"Al": {"N": {"number": 1.875, "median_distance_angstrom": 1.865}, "O": {"number": 2.125, "median_distance_angstrom": 1.801}}, "Hf": {"N": {"number": 2.833, "median_distance_angstrom": 2.107}, "O": {"number": 2.426, "median_distance_angstrom": 2.115}}, "N": {"Al": {"number": 0.217, "median_distance_angstrom": 1.865}, "Hf": {"number": 1.109, "median_distance_angstrom": 2.107}, "Y": {"number": 3.094, "median_distance_angstrom": 2.352}}, "O": {"Al": {"number": 0.164, "median_distance_angstrom": 1.801}, "Hf": {"number": 0.633, "median_distance_angstrom": 2.115}, "Y": {"number": 3.15, "median_distance_angstrom": 2.293}}, "Y": {"N": {"number": 2.271, "median_distance_angstrom": 2.352}, "O": {"number": 3.468, "median_distance_angstrom": 2.293}}}, "spectrum": {"note": "Near and below the gap it includes the defect states that so fast a quench leaves.", "photon_energy_ev": [2.3, 2.8, 3.3, 3.8, 4.3, 4.8, 5.3, 5.8, 6.3], "epsilon_2": [0.0, 0.0, 0.057, 0.485, 1.473, 3.014, 3.723, 4.257, 4.618]}, "notes_on_the_results": {"remarks": ["HSE06's highest filled and lowest empty levels at Γ, which may be a defect's, lie 3.06, 3.13, 3.17, 3.28 eV apart in the cells. It puts the six levels on each side of the gap 0.78 eV further apart, on average, than r²SCAN does.", "Tauc's line is fitted to the cells' mean r²SCAN spectrum of independent electrons, raised by that much, where α is 30,000 to 200,000 cm⁻¹. α first reaches 10,000 cm⁻¹ at 3.45 eV and 100,000 cm⁻¹ at 4.25 eV.", "The cells' own indices are 2.277, 2.297, 2.271, 2.270, and those cells' mean density is 5.990 g/cm³."]}, "run_times": ["melt and quench on the learned potential PET-MAD-S 1.6 (with VASP's single points, to correct its pressure), 6 runs (96 to 105 atoms): 7,631 to 12,032 s each on 4 vCPUs (AMD EPYC).", "r²SCAN+rVV10 relaxation in VASP, 6 runs (96 to 105 atoms): 214 to 755 s each on 16 vCPUs (AMD EPYC).", "r²SCAN response to a field in VASP, 4 runs (96 to 105 atoms): 1,015 to 3,141 s each on 16 vCPUs (AMD EPYC, Intel Xeon).", "r²SCAN+rVV10 force constants in VASP, 4 runs (96 to 105 atoms): 339 to 769 s each on 16 vCPUs (AMD EPYC, Intel Xeon).", "r²SCAN+rVV10 elastic constants in VASP, 6 runs (96 to 105 atoms): 941 to 1,404 s each on 16 vCPUs (AMD EPYC, Intel Xeon).", "HSE06 levels in VASP, 4 runs (96 to 105 atoms): 258 to 460 s each on 16 vCPUs (AMD EPYC, Intel Xeon).", "r²SCAN optical spectrum in VASP, 4 runs (96 to 105 atoms): 550 to 980 s each on 16 vCPUs (AMD EPYC, Intel Xeon)."]}